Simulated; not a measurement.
{"formula": "Ba2In2Bi5", "space_group": "P4/mmm", "property": "Bader charges", "method": {"name": "r²SCAN+rVV10, with Bader's analysis of the density", "program": "our DFT code", "known_error": "In our tests on over 100 crystals, our DFT code's and VASP's mean charges of an element differed by 0.01 e in the median, and by about 0.3 e at most, in perchlorates, where our DFT code's match a calculation with all the electrons."}, "notes": ["Sites are numbered by element in the order of the structure's list, and are given only where an element's atoms differ by 0.05 e or more.", "A Bader charge is not an oxidation state: in a salt it's usually smaller, and in an alloy it also counts how the atoms share the space.", "Our own script averages the atoms' charges, and gives any maximum of the density on a bond between two like atoms of a non-metal or metalloid to those atoms.", "Electrons between the atoms, as in an electride, count as an atom's unless the density has a maximum there.", "The values leave out spin–orbit coupling."], "structure": {"cell": {"a": 5.115, "c": 11.552}, "sites": [["Ba", "1a", 0, 0, 0], ["Ba", "1b", 0, 0, 0.5], ["In", "2h", 0.5, 0.5, 0.3805], ["Bi", "1c", 0.5, 0.5, 0], ["Bi", "4i", 0, 0.5, 0.2335]], "relaxed_in": "r²SCAN+rVV10", "starting_structure": "a calculated one from the Alexandria database"}, "values": {"mean_charges_e": {"Ba": 1.25, "In": -0.17, "Bi": -0.43}, "charges_of_unlike_sites_e": {"Ba1": 1.21, "Ba2": 1.29, "Bi1": -0.61, "Bi2": -0.39}, "mean_basin_volumes_Å3": {"Ba": 29.2, "In": 29.1, "Bi": 37.1}}, "ground_state": {"method": "r²SCAN+rVV10", "program": "our DFT code", "energy_above_hull_meV_per_atom": 62, "magnetic_order": "none"}, "run_times": {"this_property": ["Our DFT code, r²SCAN+rVV10 single point with Bader charges (9 atoms, 294 k-points): 32 s on 4 vCPUs (AMD EPYC)."]}}